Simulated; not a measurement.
{"series": "Knocking Zn, kicked with one shared ligand, off bare amorphous InGaZnO₄, along the normal, after a modification (1 in the cell, or 0.9 per nm²)", "what_changes": "the modifier, and with it the site", "about": "These values are gathered from the members' own records, and the series may have further members that aren't given here. A pair of members is compared in the methods that have both. The methods disagree on it if two put it in opposite orders, each by more than any stated margin, and it's otherwise too close to tell if one is within that margin. Signs are counted likewise. A percentage is null where the mean size is within the margin. Agreement between methods doesn't show that they're right.", "quantities": [{"quantity": "the least kick that takes it off, in eV", "methods_and_checks": ["Molecular dynamics in r²SCAN in VASP, on few k-points, with each threshold found to within 3%. Where surfaces are compared, each has one site, chosen for its few bonds to the host, and beside a foreign atom if any is. It needn't be the easiest site. A group's atoms all get the same velocity, and the threshold for a recoil of just one of them could be quite different. A sample was searched again in other functionals. Three thresholds in r²SCAN were checked against electron-beam damage. A threshold's largest part is the energy to free an atom, which was checked by 24 elements' cohesive energies, without zero-point or spin–orbit terms. In r²SCAN those are a mean of 0.36 eV (6%) off, and the differences between elements 0.51 eV (25%), of which 94% have the right sign. The three thresholds meet the marks that were set beforehand, and those differences miss theirs, of 20%. Neither check has a surface of this sort, so it's unchecked."], "members": [{"member": "O replaced by 2 Br: ZnBr from atom 80, with 4 bonds to Br, O and Zn", "note": "After a weaker kick it comes back while moving fast sideways, and might then bounce off.", "r²SCAN": 11.9}, {"member": "O replaced by 2 Cl: ZnCl from atom 80, with 4 bonds to Cl, O and Zn", "note": "After a weaker kick it comes back while moving fast sideways, and might then bounce off.", "r²SCAN": 11.5}, {"member": "added HCl: ZnCl from atom 81, with 4 bonds to O and Zn", "r²SCAN": 9.36}]}, {"quantity": "the frozen removal energy, in eV", "methods_and_checks": ["In VASP, on few k-points. The energy to take the kicked atoms far away with every atom frozen, theirs and the slab's, as single points on the r²SCAN structure. The slab and the free atoms are each neutral, and each the lowest that a few starting spins led to. The other methods start from r²SCAN's electronic states, and only rVV10 has long-range dispersion. Nothing relaxes, so it's more than a desorption energy. It can't be measured."], "members": [{"member": "O replaced by 2 Br: ZnBr from atom 80, with 4 bonds to Br, O and Zn", "r²SCAN": 6.6, "r²SCAN+rVV10": 6.91, "PBEsol": 6.41, "RPBE": 4.88, "HSE06": 6.46}, {"member": "O replaced by 2 Cl: ZnCl from atom 80, with 4 bonds to Cl, O and Zn", "r²SCAN": 6.66, "r²SCAN+rVV10": 6.96, "PBEsol": 6.46, "RPBE": 4.95, "HSE06": 6.51}, {"member": "added HCl: ZnCl from atom 81, with 4 bonds to O and Zn", "r²SCAN": 7.06, "r²SCAN+rVV10": 7.35, "PBEsol": 6.95, "RPBE": 5.39, "HSE06": 6.77}], "agreement": {"margin": 0.1, "all methods": {"on_each_member's_sign": {"agree": 3, "disagree": 0}, "on_each_pair's_order": {"agree": 2, "disagree": 0, "too_close_to_tell": 1}}, "r²SCAN+rVV10 against r²SCAN": {"on_each_member's_sign": {"agree": 3, "disagree": 0}, "on_each_pair's_order": {"agree": 2, "disagree": 0, "too_close_to_tell": 1}, "mean_difference": 0.3, "mean_absolute_difference_as_percent_of_the_mean_size": 4.4, "mean_absolute_difference_in_changes_between_members_as_percent_of_their_mean_size": 4.3}, "PBEsol against r²SCAN": {"on_each_member's_sign": {"agree": 3, "disagree": 0}, "on_each_pair's_order": {"agree": 2, "disagree": 0, "too_close_to_tell": 1}, "mean_difference": -0.167, "mean_absolute_difference_as_percent_of_the_mean_size": 2.5, "mean_absolute_difference_in_changes_between_members_as_percent_of_their_mean_size": 19.6}, "RPBE against r²SCAN": {"on_each_member's_sign": {"agree": 3, "disagree": 0}, "on_each_pair's_order": {"agree": 2, "disagree": 0, "too_close_to_tell": 1}, "mean_difference": -1.7, "mean_absolute_difference_as_percent_of_the_mean_size": 25.1, "mean_absolute_difference_in_changes_between_members_as_percent_of_their_mean_size": 10.9}, "HSE06 against r²SCAN": {"on_each_member's_sign": {"agree": 3, "disagree": 0}, "on_each_pair's_order": {"agree": 2, "disagree": 0, "too_close_to_tell": 1}, "mean_difference": -0.193, "mean_absolute_difference_as_percent_of_the_mean_size": 2.9, "mean_absolute_difference_in_changes_between_members_as_percent_of_their_mean_size": 32.6}}}]}